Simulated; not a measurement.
{"formula": "TlBiS2", "space_group": "R-3m", "property": "relaxed structure and ground state", "method": {"name": "PBE0", "program": "dft", "in_general": "The crystal is relaxed with density functional theory in a plane-wave PAW code, using PBE0, a hybrid functional with a quarter of exact exchange, with spin. DFT starts from a learned potential's guess (PET-MAD or PET-OMat) where that lies near the starting structure, and from the starting structure too where the guess goes far. A few collinear magnetic orders are tried wherever a moment survives, and the relaxation keeps the starting symmetry unless such an order lowers it. All this is at 0 K, for perfectly ordered crystals, without zero-point energy, spin–orbit coupling, a Hubbard U or long-range dispersion forces. Here r²SCAN relaxes each crystal first and searches its magnetic orders. PBE0 then relaxes it again on a coarser k-mesh, and its energy is corrected to the usual mesh by the change that r²SCAN shows between the two. In HSE06, where we tested it, that leaves an error of about 2 meV per atom in an insulator, and up to 20 in a metal. Where both functionals give a crystal no moments and a gap of over 0.15 eV, and r²SCAN shows that the coarser mesh displaces its structure, that is corrected in the same way.", "caveats": ["Spin–orbit coupling, which is left out, may narrow or close this gap. In our tests on 266 insulators with bismuth, pooled over methods from PBE and r²SCAN to hybrids and G₀W₀, it took 0.45 eV off the gap in the median, and up to 1.7."]}, "values": {"volume_Å3_per_atom": 27.33, "density_g_per_cm3": 7.25, "formation_energy_eV_per_atom": -0.426, "band_gap_eV": 1.56, "least_direct_gap_eV": 1.56, "magnetic_order": "none"}, "structure": {"cell": {"a": 4.117, "c": 22.341}, "sites": [["Tl", "3a", 0, 0, 0], ["Bi", "3b", 0, 0, 0.5], ["S", "6c", 0, 0, 0.236]], "relaxed_in": "PBE0", "starting_structure": "a measured one from the Crystallography Open Database", "before_relaxation": {"space_group": "R-3m", "cell": {"a": 4.104, "c": 21.872}, "sites": [["Tl", "3a", 0, 0, 0], ["Bi", "3b", 0, 0, 0.5], ["S", "6c", 0, 0, 0.2376]]}}, "measured": ["Measured at 295 K: a = 4.104 Å and c = 21.872 Å (Teske and Bensch, Acta Crystallographica E, 2006; COD 2209681). The relaxed volume is 2.8% larger. In the measured cell, the relaxed fractional coordinates put every atom within 0.04 Å of its measured place."], "notes_on_the_results": {"notes": ["Relaxed TlBiS₂: space group R-3m, 4 atoms in the primitive cell, 27.33 Å³ per atom, 7.25 g/cm³", "Neighbours: Tl has 6 S at 3.22 Å [TlS₆ octahedron, angles 79 to 101°]. Bi has 6 S at 2.84 Å [BiS₆ octahedron, angles 87 to 93°]. S has 3 Bi at 2.84 Å and 3 Tl at 3.22 Å.", "Formation energy: −0.426 eV per atom, from hcp Tl (space group P6_3/mmc), rhombohedral Bi (space group R-3m) and orthorhombic S₈ (space group Fddd).", "Magnetism: no moments.", "r²SCAN had relaxed the crystal to 27.32 Å³ per atom.", "Band gap (PBE0): 1.56 eV, direct, at Γ. Spin–orbit coupling, which is left out, may narrow or close this gap. In our tests on 266 insulators with bismuth, pooled over methods from PBE and r²SCAN to hybrids and G₀W₀, it took 0.45 eV off the gap in the median, and up to 1.7. On this structure r²SCAN's gap is 0.77 eV, and direct."]}, "run_times": {"this_calculation": ["r²SCAN single point, 3 runs (4 atoms): from 3 s (392 k-points) to 4 s (100 k-points, spin-polarised) on 4 vCPUs, summing to 10 s.", "r²SCAN relaxation, 2 runs (4 atoms): 5 s (196 k-points, 4 steps) and 8 s (392 k-points, 5 steps) on 4 vCPUs (Intel Xeon).", "PBE0 relaxation (4 atoms, 81 k-points, 5 steps): 14 s on 16 vCPUs (AMD EPYC).", "r²SCAN single point with band energies, 2 runs (4 atoms, 242 k-points): 3 s (bands at 14 k-points) and 5 s (bands at 150 k-points) on 4 vCPUs (AMD EPYC).", "PBE0 single point (4 atoms, 196 k-points): 8 s on 16 vCPUs (AMD EPYC).", "PBE0 single point with band energies (4 atoms, 196 k-points, bands at 1 k-point): 18 s on 16 vCPUs (Intel Xeon).", "Together these used 13 vCPU-minutes."]}}